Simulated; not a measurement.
{"formula": "Mg4IrAu2", "space_group": "R-3m", "property": "relaxed structure and formation energy", "method": {"name": "r²SCAN", "program": "dft", "known_error": "On alloys and other crystals with few anions or none in our tests, it missed measured formation enthalpies by 0.05 eV per atom and volumes by 1.5% on average. Its competing phases and elements may have used any of our builds. Put on one zero, their energies agreed within 0.13 meV per atom in nine of ten, but about one magnetic run in fifty ended in another state."}, "notes": ["A learned potential took the relaxation's first steps, and DFT finished it. No distortion of lower symmetry was looked for, except any that an order of spins or orbitals brings, so the crystal may be unstable against one.", "The values with spin–orbit coupling rest on a further run, with no atom moved. All the others leave it out.", "The hull is built from a list of measured and predicted phases of these elements, in the same method. Most of those were relaxed by a learned potential and then loosely by DFT, which in a few left the potential's cell as it was.", "In our tests the cohesive energies of 22 transition metals missed by 0.4 eV per atom on average, and a compound carries its elements' errors in proportion.", "The states at the Fermi level are averaged over about 0.1 eV.", "A label such as Mg1 counts that element's sites, in the structure's order.", "The formation energy is relative to hcp Mg, fcc Ir and fcc Au.", "Our list of phases has no other structure of this formula, so none was compared."], "values": {"formation_energy_eV_per_atom": -0.496, "energy_above_hull_meV_per_atom": 16, "cohesive_energy_eV_per_atom": 3.47, "band_gap_eV": 0.0, "states_at_fermi_level_per_eV_per_atom": 0.38, "unenhanced_sommerfeld_coefficient_mJ_per_K2_per_mol_of_atoms": 0.9, "density_g_per_cm3": 8.9, "volume_Å3_per_atom": 18.21, "magnetic_order": "none", "formation_energy_with_spin_orbit_eV_per_atom": -0.503, "band_gap_with_spin_orbit_eV": 0.0, "states_at_fermi_level_with_spin_orbit_per_eV_per_atom": 0.41, "dimensions_of_bonding": 3, "is_polar": false, "nearest_neighbours_Å": {"Mg–Au": 2.73, "Mg–Ir": 2.75}, "neighbours": {"Mg1": "4 Au (1 at 2.75 and 3 at 2.76 Å), 1 Ir at 2.76 Å and 6 Mg (3 at 3.15 and 3 at 3.17 Å)", "Mg2": "4 Au at 2.73 Å, 3 Ir at 2.75 Å and 6 Mg (3 at 3.17 and 3 at 3.19 Å)", "Ir": "8 Mg (6 at 2.75 and 2 at 2.76 Å) and 6 Au at 3.15 Å", "Au": "8 Mg (4 at 2.73, 1 at 2.75 and 3 at 2.76 Å) and 3 Ir at 3.15 Å"}, "lowest_mixture_of_other_formulas": [{"formula": "Mg5Au3", "space_group": "I4/mcm", "share_of_atoms": 0.571, "formation_energy_eV_per_atom": -0.542, "structure_is_from": "Alexandria"}, {"formula": "Mg2IrAu", "space_group": "P4/mmm", "share_of_atoms": 0.286, "formation_energy_eV_per_atom": -0.508, "structure_is_from": "Alexandria"}, {"formula": "MgIr", "space_group": "Cmce", "share_of_atoms": 0.143, "formation_energy_eV_per_atom": -0.401, "structure_is_from": "the Materials Project"}], "energy_above_that_mixture_meV_per_atom": 16}, "structure": {"cell": {"a": 4.486, "c": 21.939}, "sites": [["Mg", "6c", 0, 0, 0.126], ["Mg", "6c", 0, 0, 0.3756], ["Ir", "3a", 0, 0, 0], ["Au", "6c", 0, 0, 0.2514]], "relaxed_in": "r²SCAN", "before_relaxation": {"source": "a calculated one from the Alexandria database", "space_group": "R-3m", "cell": {"a": 4.534, "c": 22.117}, "sites": [["Mg", "6c", 0, 0, 0.1259], ["Mg", "6c", 0, 0, 0.3755], ["Ir", "3a", 0, 0, 0], ["Au", "6c", 0, 0, 0.251]]}}, "notes_on_the_results": {"notes": ["No lower state came from starting with parallel or opposed spins."]}, "run_times": {"relaxation_and_ground_state": ["The learned potential PET-MAD, first guess at the structure, which DFT may not use (7 atoms): 12 s on 4 vCPUs (AMD EPYC).", "r²SCAN single point, 7 runs: from 8 s (7 atoms, 256 k-points, light settings) to 19 s (7 atoms, 864 k-points) on 4 vCPUs (AMD EPYC), summing to 87 s.", "r²SCAN single point, 2 runs (14 atoms, 128 k-points, spin-polarised, light settings): 12 to 13 s each on 16 vCPUs (AMD EPYC).", "r²SCAN relaxation (7 atoms, 338 k-points, 5 steps): 17 s on 4 vCPUs (AMD EPYC).", "r²SCAN single point with band energies (7 atoms, 392 k-points, bands at 180 k-points): 17 s on 4 vCPUs (AMD EPYC).", "r²SCAN single point with density of states (7 atoms, 196 k-points, 1,568-point k-mesh for the density of states): 13 s on 4 vCPUs (AMD EPYC).", "r²SCAN+SOC single point with density of states (7 atoms, 196 k-points, 1,568-point k-mesh for the density of states): 18 s on 16 vCPUs (Intel Xeon).", "Together these used 21 vCPU-minutes."]}}